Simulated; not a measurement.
{"formula": "KCuP3O9", "space_group": "P1", "property": "band gap", "method": {"name": "HSE06, without phonons or spin–orbit coupling", "program": "dft", "known_error": "In our tests on nine magnetic oxides of copper, HSE06's gap was always wider than the measured one, by 1.4 eV on average."}, "notes": ["The least direct gap is taken within one spin.", "HSE06's band edges were sought on its k-mesh, at points where the ground state's bands lie at or near their edges, and where its own levels pointed to a narrower gap. So a place that symmetry doesn't fix is usually taken from those bands, and is only rough.", "Excitations within a partly filled d shell can absorb light far below this gap.", "Coordinates of k are in the reciprocal axes of the conventional cell.", "The remaining notes are on the crystal's structure and ground state.", "r²SCAN can choose the wrong magnetic order, or give one to a crystal that really has none."], "caution": "The crystal's structure or ground state is in some doubt; see the notes after the results.", "values": {"band_gap_eV": 4.31, "gap_type": "indirect", "valence_top_at": "zone-boundary point k = (−0.5, 0.5, 0.5)", "conduction_bottom_at": "Γ", "least_direct_gap_eV": 4.35, "least_direct_gap_at": "near k = (0.13, 0.14, −0.23)", "sizes_of_the_largest_moments_within_atomic_spheres_μB": {"Cu": 0.82}}, "structure": {"cell": {"a": 6.134, "b": 6.149, "c": 6.64, "alpha": 107.93, "beta": 108.12, "gamma": 105.79}, "sites": [["K", "1a", 0, 0, 0], ["Cu", "1a", 0.4978, 0.5147, 0.5085], ["P", "1a", 0.393, 0.9966, 0.5439], ["P", "1a", 0.5216, 0.4161, 0.9867], ["P", "1a", 0.9681, 0.5398, 0.3988], ["O", "1a", 0.1114, 0.7909, 0.3807], ["O", "1a", 0.1412, 0.4133, 0.4487], ["O", "1a", 0.3653, 0.1373, 0.7752], ["O", "1a", 0.3703, 0.447, 0.1204], ["O", "1a", 0.4451, 0.1606, 0.4244], ["O", "1a", 0.5667, 0.873, 0.6031], ["O", "1a", 0.6145, 0.5978, 0.8981], ["O", "1a", 0.7619, 0.3721, 0.1362], ["O", "1a", 0.8531, 0.606, 0.564]], "relaxed_in": "r²SCAN", "starting_structure": "a calculated one from the Open Quantum Materials Database"}, "ground_state": {"method": "r²SCAN", "program": "dft", "energy_above_hull_meV_per_atom": 0, "band_gap_eV": 1.19, "magnetic_order": "ferromagnetic", "kind_of_order_is_decided_in_this_method": false}, "notes_on_the_results": {"notes": ["Both edges belong to the minority spin.", "The remaining notes are on the crystal's structure and ground state.", "The crystal's relaxation began in space group R3 with 14 atoms in the primitive cell, and didn't keep that symmetry.", "The magnetic order is undecided, since the lowest states are too close to rank with confidence."]}, "run_times": {"this_property": ["HSE06 single point with band energies (14 atoms, 48 k-points, bands at 5 k-points, spin-polarised): 86 s on 16 vCPUs (Intel Xeon)."]}}